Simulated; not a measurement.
{"formula": "BaNiO3", "space_group": "P6_3/mmc", "property": "point defect", "of": {"defect": "Y on Ba's site"}, "method": {"name": "r²SCAN supercell at one k-point, searched from several starting structures in PBEsol, relaxed in VASP, given its energies by single points in our DFT code, corrected for its size, and set against HSE06's band edges", "program": "VASP 6.6.1 for the supercells' structures, with our DFT code for their energies, our DFT code for the band edges and the permittivity, and pydefect 0.10.1 for the correction", "known_error": "Twenty donors' levels were 0.15 eV from measured ones on average, but the seven deeper than 0.1 eV were 0.4 off and the worst 1.4; formation energies were 0.5 eV off for Schottky and Frenkel pairs, nearly all in halides, and a like calculation of neutral oxygen vacancies was 0.8 eV off. All those tests but the oxygen vacancies' had VASP's energies for the supercells, and not our DFT code's. The cells weren't relaxed again in our DFT code, which would usually change the energies only slightly. A capture's relaxation and emission peak are more sensitive to that."}, "notes": ["Charges from +1 to −1 were calculated, in a supercell of 60 atoms whose images lie 9.6 Å apart. There, at one mean-value k-point, away from Γ, VASP relaxed ten defect structures with PBEsol, and then, with r²SCAN, the best at each charge that the defect held. A relaxation stops, often at its first step in the second functional, once it is predicted to gain under 4 meV more in the first or 8 meV in the second, and that gain is counted. One that runs out of steps may have up to 50 meV left. The size correction (after Kumagai and Oba) uses a static permittivity of 12 to 103 by axis.", "The remaining notes are on the crystal's structure and ground state.", "The gap in r²SCAN is typically 20 to 30% too narrow, by our tests."], "caution": "Some of these results are doubtful; see the notes after them.", "values": {"host_band_gap_eV": 3.25, "stable_charges": [1, 0], "further_charges_may_be_stable": true, "transition_levels": [{"charges": "+1/0", "above_valence_band_eV": 2.27, "below_conduction_band_eV": 0.98, "kind": "electron localised at the defect"}], "formation_energy_with_fermi_level_at_valence_band_top_eV": {"+1": -0.19, "0": 2.08}, "formation_energy_with_fermi_level_in_mid_gap_eV": 1.44, "growth_for_these_energies": {"favours_the_defect": "most", "chemical_potentials_from_elements_at_0_K_eV": {"Y": -7.88, "Ba": -5.05}, "in_equilibrium_with": ["solid YNiO₃ from the Materials Project"]}, "unpaired_electrons": {"+1": 0, "0": 1}, "capture_of_a_carrier": {"charge_before": 0, "captures": "hole", "zero_phonon_line_eV": 2.27, "relaxation_energy_eV": 0.88, "mean_phonon_energy_meV": 48, "huang_rhys_factor": 18.1, "classical_barrier_to_nonradiative_capture_eV": 0.55, "emission_peak_if_radiative_eV": 1.39, "emission_width_at_300_K_eV": 0.57}}, "structure": {"cell": {"a": 5.65, "c": 4.779}, "sites": [["Ba", "2c", "1/3", "2/3", 0.25], ["Ni", "2a", 0, 0, 0], ["O", "6h", 0.8533, 0.7066, 0.25]], "relaxed_in": "r²SCAN", "starting_structure": "a calculated one from the Materials Project"}, "ground_state": {"method": "r²SCAN", "program": "our DFT code", "energy_above_hull_meV_per_atom": 0, "magnetic_order": "none"}, "notes_on_the_results": {"notes": ["Aligned by the mean electrostatic potential, HSE06's valence-band top lies 1.19 eV below r²SCAN's, and its conduction-band bottom 0.45 eV above r²SCAN's, whose gap is 1.61 eV with the supercell's settings. Unless it is said below, a deep level stays put while those edges move, so its depth changes by that edge's shift.", "The formation energies and levels are from single points in our DFT code with r²SCAN, at the same k-point, on the structures that VASP relaxed: the perfect cell's and the defect's at a charge of +1, and also as the trapped electron distorts it. The elements' energies are our DFT code's too, as the chemical potentials are. The structures, the spins, the orbitals that decide which states count and the relaxation that follows a capture are VASP's. So are r²SCAN's own gap and band edges above, and the energy by which the perfect crystal traps a carrier, which therefore compares only roughly with the energies here.", "At the level (+1/0) the electron is localised on a single Ni (one with 6 O neighbours). Its energy is taken from the orbital that it fills, in the distorted cell with that orbital empty, since r²SCAN would spread it out, and moves with the conduction-band bottom from r²SCAN to HSE06. It isn't known whether the defect can turn negative, since no starting structure put a second electron into the first one's distortion.", "At a charge of +1, it has 9 O at 2.34 to 2.84 Å, where Ba had 12 O at 2.83 to 3.01 Å (of which 3 O are now 3.57 to 3.69 Å away), and lies 0.7 Å off the site. At a charge of 0 the defect has the localised electron. 51% of its orbital is on one Ni, with 27% in all on two O nearby. The Ni's 6 bonds to O, of 1.85 to 1.96 Å, lengthen by between 0.00 and 0.23 Å.", "At a charge of 0 the defect can capture a hole from the valence-band top, which frees 2.27 eV. The atoms then move, by 2.6 amu^½ Å in mass-weighted distance, and give 0.88 eV to phonons, so the emission peaks at 1.39 eV. Of that relaxation, 0.34 eV is the correction for the cell's size, mostly for the ions' polarisation beyond it. The motion and its forces are only those within the cell. By the forces that set off that motion, the phonons' mean energy is 48 meV, and so the Huang–Rhys factor is 18. That makes the band 0.49 eV wide at half its height in the cold, and 0.57 eV at 300 K. The two states' parabolas cross 0.55 eV up, which is the classical barrier to capture without light. Any error in HSE06's gap passes into these energies. Stiff modes rule the phonons' mean energy, so the Huang–Rhys factor is a lower bound. In our tests in GaN, this method's emission peaks were 0.15 to 0.9 eV too low.", "At a charge of −1 the extra electrons spread widely from each of the search's usual starting structures that settled in PBEsol, whose conduction band lies too low. So four distorted starting structures were relaxed again at a k-point where that band lies 0.10 eV higher. None gave a settled structure with those electrons localised in the gap. A DX centre isn't ruled out.", "By this method an electron also traps itself in the perfect crystal, by 0.63 eV, so no more than the rest of its depth binds it to the defect.", "O₂ is taken as no richer than at 1000 K and 1 bar, and all else is at 0 K. With the Fermi level less than 0.19 eV above the valence-band top its energy is below zero, so it would form until it had pushed the Fermi level back.", "Only the nearest neighbours are listed, so longer bonds may be left out. The host's Ni may turn high-spin beside a defect, which wasn't sought, so lower states may have been missed. Where Y has a partly filled d shell, its levels are less sure, since r²SCAN misplaces such a shell. In such a compound of Ni, HSE06's gap may be too wide as well as too narrow, and the levels' depths err with it. The edges' error also passes into the formation energies of charged states, and of those with a shallow or localised carrier.", "The remaining notes are on the crystal's structure and ground state.", "The crystal's relaxation began in space group P6_3mc with 10 atoms in the primitive cell, and ended within 0.03 Å of the higher symmetry of space group P6_3/mmc."]}, "run_times": {"this_property": ["Our DFT code, r²SCAN single point, 4 runs: from 7 s (10 atoms, 80 k-points) to 45 s (60 atoms, 1 k-point) on 4 vCPUs, summing to 1.9 min.", "Our DFT code, HSE06 single point with band energies (10 atoms, 80 k-points, bands at 2 k-points): 26 s on 16 vCPUs (AMD EPYC).", "Our DFT code, r²SCAN single point with band energies, 2 runs (10 atoms, 150 k-points): 11 s (bands at 4 k-points) and 12 s (bands at 16 k-points) on 4 vCPUs.", "Our DFT code, r²SCAN DFPT Γ-point phonons, permittivity and Born charges with their ground state (10 atoms, 150 k-points, further k-points of its own for the field's response): 18 s on 16 vCPUs (AMD EPYC).", "Our DFT code, r²SCAN DFPT Γ-point phonons with their ground state (10 atoms, 576 k-points): 32 s on 16 vCPUs (AMD EPYC).", "pydefect, finite-size charge corrections, 20 runs: 2 to 3 s each on 4 vCPUs, summing to 49 s.", "Its runs, timed or not, include those on the perfect crystal, and any on an element, but not those behind its hull of competing phases."]}}